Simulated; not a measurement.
{"formula": "AgTe2F11", "space_group": "Ima2", "property": "spin–orbit splittings at the band edges", "method": {"name": "r²SCAN with spin–orbit coupling", "program": "dft", "known_error": "In our tests on 11 semiconductors with no atom heavier than tellurium, r²SCAN's split-off energies were typically 5% under the measured ones (in Carrier and Wei, arXiv:cond-mat/0403409), while its gaps are usually too narrow, and its spin splittings have had only one test against measurement (Sakano et al., arXiv:1205.3005)."}, "notes": ["The bands, and so the gap, were made self-consistent with spin–orbit coupling, with no atom moved.", "Coordinates of k are in the reciprocal axes of the conventional cell.", "The remaining notes are on the crystal's structure and ground state.", "r²SCAN puts Cu's and Ag's filled d levels too high, so such a compound's gap is typically 1 to 2 eV too narrow, and can close."], "caution": "Some of these results are doubtful; see the notes after them.", "values": {"r²SCAN_gap_without_the_coupling_eV": 1.56, "r²SCAN_gap_with_the_coupling_eV": 1.53, "valence_top_at": "Γ", "conduction_bottom_at": "near k = (0.37, 0.46, 0)", "valence_spin_splitting_meV": 0, "valence_spin_splitting_coefficient_α_eV_Å": 0.05, "conduction_spin_splitting_meV": 2, "conduction_spin_splitting_coefficient_α_eV_Å": "under 0.05"}, "structure": {"cell": {"a": 9.91, "b": 10.171, "c": 9.46}, "sites": [["Ag", "4a", 0, 0, 0], ["Te", "4b", 0.25, 0.1817, 0.4657], ["Te", "4b", 0.25, 0.7398, 0.2282], ["F", "4b", 0.25, 0.0422, 0.5888], ["F", "4b", 0.25, 0.172, 0.8503], ["F", "4b", 0.25, 0.6636, 0.8969], ["F", "8c", 0.1064, 0.6409, 0.3346], ["F", "8c", 0.115, 0.6259, 0.6741], ["F", "8c", 0.118, 0.1057, 0.3586], ["F", "8c", 0.1198, 0.2376, 0.0747]], "relaxed_in": "r²SCAN", "starting_structure": "a calculated one from the Alexandria database"}, "ground_state": {"method": "r²SCAN", "program": "dft", "energy_above_hull_meV_per_atom": 36, "magnetic_order": "none"}, "notes_on_the_results": {"notes": ["r²SCAN's gap with the coupling, 1.53 eV, is well under HSE06's with spin–orbit coupling, 2.72, which can make the spin splittings many times too large.", "Without the coupling, neither edge is a threefold level that lies clear of the other bands, so no split-off energy is given.", "Spins at the valence edge: the band's two branches lie within 1 meV of each other. Near Γ they part by 2αk, with a linear coefficient α of 0.05 eV Å along [0 1 0] and next to nothing across it. The spins keep mostly to one axis, along [1 0 0]. Their component along it makes up 99% of their squared length, with each direction of k weighted by its splitting squared. Rashba's pattern makes up 43% of the spins' squared length, with the same weights.", "Spins at the conduction edge: the band's two branches lie 2.4 meV apart. The edge lies 0.083 Å⁻¹ from the zone-boundary point k = (0.5, 0.5, 0), where time reversal makes them meet, and under 1 meV lower than the band there. Near that point they have no splitting that is linear in k, or one with a coefficient under 0.05 eV Å. The fit gives about 0.017, which is too small to be resolved here."]}, "run_times": {"this_property": ["r²SCAN+SOC single point with band energies (28 atoms, 3×3×3 k-mesh, with a search for the band edges over many further k-points): 87 s on 16 vCPUs (AMD EPYC)."]}}